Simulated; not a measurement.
{"formula": "ZrS2", "space_group": "P-3m1", "property": "the electronic and static permittivities, Born charges and optical vibrations at Γ", "method": {"name": "the dielectric response, starting from the crystal as relaxed in r²SCAN+D4", "program": "our DFT code", "run_in": "r²SCAN+D4", "as_run": ["Our DFT code calculated the response to a field by perturbation theory in r²SCAN, and the vibrations at Γ from displacements in r²SCAN+D4, for the relaxed crystal."], "by_quantity": ["birefringence: r²SCAN, of the electrons alone, at long wavelengths; in size", "electronic permittivity: r²SCAN", "refractive index: r²SCAN, of the electrons alone, at long wavelengths"], "in_general": "Perturbation theory gives the electronic permittivity and, except in most magnets, the Born charges. Where it can't take the ground state's functional, another stands in. Harmonic vibrations give the ions' part. Against measurements, r²SCAN's electronic permittivity was typically 5% off (HSE06's 2%), at worst 31% high or 66% low, and the top frequency 3%. Across 120 crystals, r²SCAN's static permittivity was typically 4% off below 20, and 21% above. Our DFT code gives the electrons' response and force constants. A repeat uses VASP. Our own scripts take slopes where runs give only forces or Berry phases, impose symmetry and sum rules, find the modes, and apply Gonze and Lee's formulas."}, "notes": ["Our DFT code calculated the response to a field by perturbation theory in r²SCAN, and the vibrations at Γ from displacements in r²SCAN+D4, for the relaxed crystal."], "structure": {"cell": {"a": 3.68, "c": 5.934}, "sites": [["Zr", "1a", 0, 0, 0], ["S", "2d", "1/3", "2/3", 0.2424]], "relaxed_in": "r²SCAN+D4", "starting_structure": "a calculated one from the Materials Project"}, "values": {"electronic_permittivity": "7.89 (in r²SCAN)", "static_permittivity": 30.0, "refractive_index": "2.809 (in r²SCAN)", "birefringence": "0.871 (in r²SCAN)", "lowest_optical_vibration_at_Γ_in_cm⁻¹": 161, "highest_vibration_at_Γ_without_the_longitudinal_shift_in_cm⁻¹": 328, "highest_vibration_at_Γ_with_the_longitudinal_shift_in_cm⁻¹": 349}, "notes_on_the_results": {"notes": ["Electronic permittivity ε∞, with the ions held: 9.42 in the plane of a and b and 4.83 along c, with a mean of 7.89. Well below the gap and above the vibrations, the mean gives a refractive index of 2.809, and the birefringence is 0.871, with the lower index for a field along c.", "Born charges in e, as means over directions: Zr +5.14 (principal values +1.91, +6.75 and +6.75), S −2.57 (principal values −3.37, −3.37 and −0.96).", "Static permittivity, with the ions free and the cell held: 42.3 in the plane of a and b and 5.47 along c, with a mean of 30.0. Of the 22.2 that the ions add to the mean, 21.9 comes from the vibration at 161 cm⁻¹ (kinetic energy 59% S and 41% Zr). The polar vibrations' mean frequency, weighted by what each adds and taken over inverse squares, is 162 cm⁻¹.", "Optical vibrations at Γ, without the longitudinal shift, in cm⁻¹: 161* (×2), 255 (×2), 321, 328*. Those marked * are infrared-active. The lowest one's kinetic energy is 59% S and 41% Zr, and the highest one's 59% S and 41% Zr. With the field that a long polar wave brings, the highest frequency in any direction is 349 cm⁻¹."]}, "run_times": {"this_calculation": ["Our DFT code, r²SCAN+D4 finite-difference Γ-point phonons with their ground state (3 atoms, 243 k-points): 15 s on 4 vCPUs (Intel Xeon).", "Our DFT code, r²SCAN DFPT permittivity and Born charges with their ground state (3 atoms, 243 k-points, 400-point k-mesh for the field's response in a reduced basis, 1,568-point k-mesh for the sum of the electric susceptibility): 30 s on 4 vCPUs (AMD EPYC).", "Together these used 3.0 vCPU-minutes."]}}